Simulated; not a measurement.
{"conductor": "Au (fcc)", "boundary": "Σ3 (110)/(114)[1-10] asymmetric tilt boundary", "disorientation_deg": 60.0, "series": ["The resistance of grain boundaries in Au (fcc): the misorientation of the (111) twin, on other planes through [1-10]", "The resistance of the Σ3 (110)/(114)[1-10] asymmetric tilt boundary in cubic conductors"], "method": "Landauer transmission at zero bias between two semi-infinite perfect crystals, from plane-wave PAW DFT in our DFT code, in r²SCAN, PBEsol, LAK (the meta-GGA of Lebeda, Aschebrock and Kümmel) and PBEsol+SOC (with spin–orbit coupling), all on one structure. The junction's potential comes from a slab of 104 atoms, with about 15 Å or more of each crystal, k-points that span 38 Å or more, a Gaussian smearing of 0.1 eV and no search for lower electronic states. Each crystal's potential comes from a bulk run of its own. The plane waves fade out smoothly around 420 eV in r²SCAN, 330 eV in PBEsol, 570 eV in LAK and 330 eV in PBEsol+SOC. The conductance per area, G, is averaged over the electrons' energies at 300 K, with the atoms at rest, and is summed over 1,141 inequivalent k-points in r²SCAN, which the program refined. With G₁ and G₂ the perfect crystals' ballistic conductances, the specific resistance is 1/G − (1/G₁ + 1/G₂)/2, a formula that takes the arriving electrons' directions to be randomised. 1 fΩ m² is 10⁻¹⁵ Ω m². In r²SCAN, PBEsol, LAK and PBEsol+SOC we left out the program's second self-consistent run, at 300 K and on refined k-points.", "structure_found_by": "The clean boundary is flat, ordered and at 0 K. 2,706 trials on interatomic potentials, ranked by the learned potential PET-MAD, proposed its forms. r²SCAN relaxed the best in a periodic bicrystal, whose boundaries are about 15 Å apart, and this is the lowest that ended soundly, or the simplest that ties with it. It was then set between two perfect crystals at r²SCAN's lattice, which were held at the offset of that bicrystal's grains, and r²SCAN relaxed the 21 Å between them again, in a slab with about 7 Å or more of each.", "tests": "On 15 ordered grain boundaries in 11 conductors, 25 Å of each crystal in the slab changed the resistance by at most 0.5%. Relaxing a region about 10 Å thicker around each of those boundaries changed its resistance by at most 2%. As a second code, SIESTA with TBtrans repeated 200 of our smaller ordered boundaries in PBEsol, on the same structures and by the same formula. Of those, 95 had a guest, and 183 were drawn at random. It gave no result on 2 more. Our DFT code's whole resistance differed from SIESTA's by a median 1.3%, and by at most 20%.", "lab_check": "This method missed its lab check. As a share of what measured polycrystals show for each boundary crossed, which is itself uncertain by up to twofold, the median resistance of clean coincidence boundaries was about 90% in Al, 20% in Cu and 20% in Ni. Against less certain measurements it was about 50% in Au and 80% in Mo. Aluminium's coherent twin resisted 9 times as much as in its one measurement, in each of two programs. Earlier studies by this method missed too, as real boundaries in bulk metals resisted more than the calculated ones.", "results": {"r²SCAN": {"specific_resistance_fOhm_m2": 0.144, "conductance_per_fOhm_m2": 0.7899, "perfect_crystal's_ballistic_conductance_per_fOhm_m2": {"lower grain": 0.904, "upper grain": 0.879}, "percent_of_channels_reflected": {"lower grain": 12.6, "upper grain": 10.1}, "percent_that_must_reflect_for_want_of_a_channel_at_the_same_wavevector_of_this_cell": {"lower grain": 5.0, "upper grain": 2.0}, "program's_estimate_of_the_k_sum's_error_in_the_conductance_percent": 0.3}, "PBEsol": {"specific_resistance_fOhm_m2": 0.151, "conductance_per_fOhm_m2": 0.7843, "perfect_crystal's_ballistic_conductance_per_fOhm_m2": {"lower grain": 0.901, "upper grain": 0.878}, "percent_of_channels_reflected": {"lower grain": 13.0, "upper grain": 10.7}, "percent_that_must_reflect_for_want_of_a_channel_at_the_same_wavevector_of_this_cell": {"lower grain": 5.0, "upper grain": 3.0}, "program's_estimate_of_the_k_sum's_error_in_the_conductance_percent": 0.4}, "LAK": {"specific_resistance_fOhm_m2": 0.137, "conductance_per_fOhm_m2": 0.7952, "perfect_crystal's_ballistic_conductance_per_fOhm_m2": {"lower grain": 0.906, "upper grain": 0.879}, "percent_of_channels_reflected": {"lower grain": 12.2, "upper grain": 9.51}, "percent_that_must_reflect_for_want_of_a_channel_at_the_same_wavevector_of_this_cell": {"lower grain": 5.0, "upper grain": 2.0}, "program's_estimate_of_the_k_sum's_error_in_the_conductance_percent": 0.3}, "PBEsol+SOC": {"specific_resistance_fOhm_m2": 0.165, "conductance_per_fOhm_m2": 0.7745, "perfect_crystal's_ballistic_conductance_per_fOhm_m2": {"lower grain": 0.898, "upper grain": 0.878}, "percent_of_channels_reflected": {"lower grain": 13.8, "upper grain": 11.8}, "percent_that_must_reflect_for_want_of_a_channel_at_the_same_wavevector_of_this_cell": {"lower grain": 5.0, "upper grain": 3.0}, "program's_estimate_of_the_k_sum's_error_in_the_conductance_percent": 0.4}}, "range_across_methods_as_percent_of_their_mean": 19.0, "resistivity_that_one_such_boundary_across_a_line_every_10_nm_would_add_uOhm_cm": {"r²SCAN": 1.44, "PBEsol": 1.51, "LAK": 1.37, "PBEsol+SOC": 1.65}, "copper_calculated_likewise": {"boundary": "Σ3 (110)/(114)[1-10] asymmetric tilt boundary", "specific_resistance_fOhm_m2": {"r²SCAN": 0.0971, "PBEsol": 0.0963, "LAK": 0.1}, "this_boundary's_over_that": {"r²SCAN": 1.5, "PBEsol": 1.6, "LAK": 1.4}}, "the_boundary": {"about": "In r²SCAN, for the clean boundary in the periodic bicrystal. A bond joins atoms within 3.52 Å. An atom is disturbed if its neighbours lie, as a root mean square, over a tenth of the shortest bond from their places in either grain. So small an energy is sensitive to the k-points. ", "lattice_constants_A": [4.124, 4.124, 4.124], "energy_J_m2": 0.192, "excess_volume_A3_per_A2": 0.19, "repeat's_area_A2": 36.1, "the_boundary's_plane_is": "no mirror or glide plane", "disturbed_atoms_per_nm2": 24.9, "net_bonds_missing_per_nm2": 11.1, "shortest_distances_A": {"bicrystal": {"Au–Au": 2.8}, "bulk": {"Au–Au": 2.92}}}, "its_electrons": {"method": "r²SCAN", "percent_reflected_at_0.15_eV_below_the_Fermi_level_at_it_and_0.15_eV_above": [11, 11, 12], "least_and_most_Bader_charge_e": {"between_the_crystals": {"Au": [-0.02, 0.01]}, "in_the_lower_crystal": {"Au": 0.0}}}, "structure": {"repeat_in_the_plane_A": [[2.9164, 0.0, 0.0], [0.0, 12.3734, 0.0]], "lower_crystal": {"fills_the_heights_below_A": 5.323, "vectors_A": [[-2.9164, 0.0, 0.0], [0.0, -4.1245, 0.0], [1.4582, 2.0622, 1.4582]], "atoms_A": [["Au", 0.729, 7.218, 7.51]]}, "atoms_between_A": [["Au", 2.19, 5.155, 6.045], ["Au", 2.191, 1.025, 6.047], ["Au", 2.19, 9.289, 6.054], ["Au", 0.735, 7.239, 7.506], ["Au", 0.735, 3.072, 7.511], ["Au", 0.737, 11.346, 7.526], ["Au", 2.196, 5.146, 8.931], ["Au", 2.198, 0.998, 8.985], ["Au", 2.197, 9.325, 8.989], ["Au", 0.741, 7.247, 10.381], ["Au", 0.742, 3.027, 10.404], ["Au", 0.744, 11.37, 10.516], ["Au", 2.204, 5.133, 11.782], ["Au", 2.203, 9.358, 11.897], ["Au", 2.207, 0.952, 12.011], ["Au", 0.749, 7.211, 13.228], ["Au", 0.752, 3.023, 13.268], ["Au", 0.751, 11.55, 13.7], ["Au", 2.213, 5.046, 14.658], ["Au", 2.21, 9.292, 14.705], ["Au", 2.212, 2.056, 15.481], ["Au", 0.758, 7.075, 16.07], ["Au", 2.213, 11.708, 16.241], ["Au", 0.757, 4.186, 16.986], ["Au", 2.218, 9.066, 17.498], ["Au", 0.756, 1.388, 17.841], ["Au", 2.218, 6.252, 18.448], ["Au", 0.76, 11.105, 18.816], ["Au", 2.218, 3.467, 19.366], ["Au", 0.762, 8.32, 19.902], ["Au", 2.219, 0.75, 20.308], ["Au", 0.762, 5.542, 20.848], ["Au", 2.222, 10.393, 21.287], ["Au", 0.763, 2.795, 21.795], ["Au", 2.223, 7.615, 22.304], ["Au", 0.765, 0.055, 22.756], ["Au", 2.223, 4.854, 23.264], ["Au", 0.766, 9.684, 23.726], ["Au", 2.225, 2.103, 24.223], ["Au", 0.768, 6.922, 24.72], ["Au", 2.227, 11.733, 25.199], ["Au", 0.769, 4.167, 25.687], ["Au", 2.228, 8.988, 26.161]], "upper_crystal": {"fills_the_heights_above_A": 26.414, "vectors_A": [[2.9164, 0.0, 0.0], [0.0, 12.3734, 0.0], [-1.4582, 4.8119, 0.4861]], "atoms_A": [["Au", -0.687, 4.864, 23.254]]}}, "run_times": ["r²SCAN relaxation between two leads, in our DFT code (72 atoms): 161 s on 32 vCPUs (AMD EPYC 9755).", "r²SCAN transmission in our DFT code (104 atoms): 148 s on one H100.", "PBEsol transmission in our DFT code (104 atoms): 170 s on one H100.", "LAK transmission in our DFT code (104 atoms): 168 s on one H100.", "PBEsol+SOC transmission in our DFT code (104 atoms): 584 s on one H100."]}